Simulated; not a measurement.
{"formula": "CuZn2AlSe4", "space_group": "I-42m", "property": "dielectric response", "method": {"name": "r²SCAN perturbation theory, at 0 K", "program": "dft", "known_error": "In our tests against measurements, in r²SCAN, electronic permittivities over 5, in transition metals' compounds, were typically 16% too high (12 crystals), and static ones under 20 in those compounds were 13% off (10, mostly measured at room temperature)."}, "notes": ["In our tests on crystals that have gaps under 1.5 eV and no Pb or Bi, the electronic permittivity was up to 40% off.", "Our six compounds of Cu had electronic permittivities 15 to 38% too high.", "The indices and the reflectance, at normal incidence, hold well below the gap and above the vibrations, and the polarisability is by Clausius and Mossotti's relation. A single permittivity is a mean over directions, and the single index and the reflectance follow from the mean electronic permittivity. The principal indices are listed lowest first, and the birefringence is their spread.", "Tensors have x along a and y in the plane of a and b, and a Born tensor is that of the atom at its site's listed position, with a row for each direction of the field.", "The listed frequencies are harmonic, at Γ and transverse, with each degenerate set given once. Stability away from Γ wasn't calculated.", "The static permittivity is for a cell that keeps its shape, so it leaves out any part from a piezoelectric strain.", "The remaining notes are on the crystal's structure and ground state.", "r²SCAN puts Cu's and Ag's filled d levels too high, so such a compound's gap is typically 0.6 to 1.1 eV too narrow, and can close."], "values": {"static_permittivity": 9.3, "electronic_permittivity": 6.73, "ionic_permittivity": 2.58, "refractive_index": 2.59, "principal_refractive_indices": [2.591, 2.595, 2.595], "birefringence": 0.004, "reflectance_below_the_gap": 0.197, "electronic_polarisability_Å3_per_formula_unit": 27.8, "static_permittivity_tensor": [[9.29, 0, 0], [0, 9.29, 0], [0, 0, 9.32]], "electronic_permittivity_tensor": [[6.73, 0, 0], [0, 6.73, 0], [0, 0, 6.71]], "born_charges_e": [{"site": "Cu", "mean": 0.84, "tensor": [[0.88, 0, 0], [0, 0.88, 0], [0, 0, 0.77]]}, {"site": "Zn", "mean": 2.08, "tensor": [[2.06, 0.04, 0], [-0.04, 2.06, 0], [0, 0, 2.13]]}, {"site": "Al", "mean": 2.51, "tensor": [[2.48, 0, 0], [0, 2.48, 0], [0, 0, 2.56]]}, {"site": "Se", "mean": -1.88, "tensor": [[-1.87, 0.1, 0.35], [0.1, -1.87, 0.35], [0.34, 0.34, -1.9]]}], "infrared_active_frequencies_cm-1": [68, 94, 105, 162, 186, 204, 206, 209, 350, 350], "permittivity_that_each_adds": [0.04, 0.0, 0.11, 0.3, 0.02, 0.63, 0.01, 0.76, 0.49, 0.22], "other_optical_frequencies_cm-1": [83, 180, 181, 206, 226], "highest_polar_longitudinal_frequency_cm-1": 370}, "structure": {"cell": {"a": 5.631, "c": 11.186}, "sites": [["Cu", "2a", 0, 0, 0], ["Zn", "4d", 0, 0.5, 0.25], ["Al", "2b", 0, 0, 0.5], ["Se", "8i", 0.2486, 0.2486, 0.3782]], "relaxed_in": "r²SCAN", "starting_structure": "a calculated one, made by putting other elements into a structure from the Materials Project or the Crystallography Open Database and relaxing it with the learned potential PET-OMat"}, "ground_state": {"method": "r²SCAN", "program": "dft", "energy_above_hull_meV_per_atom": 0, "magnetic_order": "none"}, "notes_on_the_results": {"notes": ["Of the 2.58 that the ions add to the mean permittivity, 0.76 comes from the vibration at 209 cm⁻¹ (kinetic energy 58% Se and 42% Zn), 0.63 from that at 204 cm⁻¹ (68% Zn and 31% Se) and 0.49 from that at 350 cm⁻¹ (82% Al and 17% Se). The lowest vibration that adds 0.1 or more is at 105 cm⁻¹ (48% Se and 41% Zn), and adds 0.11. The polar vibrations' mean frequency, weighted by what each adds and taken over inverse squares, is 205 cm⁻¹. That leaves out those under 105 cm⁻¹, which together add only 0.04.", "The lowest optical vibration's kinetic energy is 37% Se, 35% Cu and 27% Zn, and the highest one's 82% Al and 17% Se."]}, "run_times": {"this_property": ["r²SCAN DFPT Γ-point phonons, permittivity and Born charges with their ground state (8 atoms, 147 k-points, 256-point k-mesh for the field's response in a reduced basis): 3.4 min on 16 vCPUs (AMD EPYC).", "r²SCAN DFPT permittivity and Born charges with their ground state (8 atoms, 600 k-points, 600-point k-mesh for the field's response in a reduced basis): 9.9 min on 16 vCPUs (Intel Xeon).", "Together these used 3.6 vCPU-hours."]}}